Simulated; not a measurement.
{"formula": "Na2CaRuO4", "space_group": "Imma", "property": "relaxed structure and formation energy", "method": {"name": "r²SCAN", "program": "dft", "known_error": "On oxides and halides in our tests, it missed measured formation enthalpies by 0.07 eV per atom and volumes by 1% on average. Its competing phases and elements may have used any of our builds. Put on one zero, their energies agreed within 0.13 meV per atom in nine of ten, but about one magnetic run in fifty ended in another state."}, "notes": ["A learned potential took the relaxation's first steps, and DFT finished it. No distortion of lower symmetry was looked for, except any that an order of spins or orbitals brings, so the crystal may be unstable against one.", "The hull is built from a list of measured and predicted phases of these elements, in the same method. Most of those were relaxed by a learned potential and then loosely by DFT, which in a few left the potential's cell as it was.", "In our tests the cohesive energies of 22 transition metals missed by 0.4 eV per atom on average, and a compound carries its elements' errors in proportion.", "A label such as Na1 counts that element's sites, in the structure's order.", "The formation energy is relative to bcc Na, fcc Ca, hcp Ru and O₂ molecules.", "Our list of phases has no other structure of this formula, so none was compared.", "Its gap is called direct or indirect in the zone of the magnetic cell, which is twice as large as the crystal's primitive cell and folds its bands.", "The calculation leaves out spin–orbit coupling, which is strong on Ru, and can change or remove the moments, and with them the order and any gap.", "r²SCAN can choose the wrong magnetic order, or give one to a crystal that really has none."], "caution": "Some of these results are doubtful; see the notes after them.", "values": {"formation_energy_eV_per_atom": -1.933, "energy_above_hull_meV_per_atom": 25, "cohesive_energy_eV_per_atom": 4.67, "band_gap_eV": 0.9, "gap_is_direct": false, "least_direct_gap_eV": 0.99, "density_g_per_cm3": 4.36, "volume_Å3_per_atom": 11.95, "magnetic_order": "antiferromagnetic", "kind_of_order_is_decided_in_this_method": true, "net_moment_μB_per_formula_unit": 0.0, "dimensions_of_bonding": 3, "is_polar": false, "nearest_neighbours_Å": {"Ru–O": 1.98, "Ca–O": 2.29, "Na–O": 2.3}, "neighbours": {"Na1": "6 O (2 at 2.30 and 4 at 2.34 Å) [NaO₆ octahedron, angles 78 to 102°]", "Na2": "6 O (4 at 2.51 and 2 at 2.57 Å) [NaO₆ octahedron, angles 80 to 100°]", "Ca": "6 O at 2.29 Å [CaO₆ octahedron, angles 77 to 103°]", "Ru": "6 O (2 at 1.98 and 4 at 2.10 Å) [RuO₆ octahedron, angles 80 to 100°]", "O1": "2 Ru at 2.10 Å, 1 Ca at 2.29 Å and 3 Na (1 at 2.30 and 2 at 2.51 Å)", "O2": "1 Ru at 1.98 Å, 2 Ca at 2.29 Å and 3 Na (2 at 2.34 and 1 at 2.57 Å)"}, "shortest_distances_of_other_pairs_Å": {"Na–Na": 3.21, "Na–Ca": 3.21, "Ru–Ru": 3.21, "Na–Ru": 3.23, "Ca–Ru": 3.23, "Ca–Ca": 3.27}, "lowest_mixture_of_other_formulas": [{"formula": "Na3RuO4", "space_group": "C2/m", "share_of_atoms": 0.6, "formation_energy_eV_per_atom": -1.598, "structure_is_from": "the Materials Project"}, {"formula": "NaCa3RuO6", "space_group": "R-3c", "share_of_atoms": 0.275, "formation_energy_eV_per_atom": -2.463, "structure_is_from": "the Materials Project"}, {"formula": "CaO", "space_group": "Fm-3m", "share_of_atoms": 0.1, "formation_energy_eV_per_atom": -3.219, "structure_is_from": "the Materials Project"}, {"formula": "Ru", "share_of_atoms": 0.025}], "energy_above_that_mixture_meV_per_atom": 25}, "structure": {"cell": {"a": 6.428, "b": 6.54, "c": 9.1}, "sites": [["Na", "4a", 0, 0, 0], ["Na", "4c", 0.25, 0.25, 0.25], ["Ca", "4b", 0, 0, 0.5], ["Ru", "4d", 0.25, 0.25, 0.75], ["O", "8h", 0, 0.0442, 0.7494], ["O", "8i", 0.2447, 0.25, 0.5328]], "relaxed_in": "r²SCAN", "before_relaxation": {"source": "a calculated one from the Alexandria database", "space_group": "Imma", "cell": {"a": 6.53, "b": 6.624, "c": 9.196}, "sites": [["Na", "4a", 0, 0, 0], ["Na", "4c", 0.25, 0.25, 0.25], ["Ca", "4b", 0, 0, 0.5], ["Ru", "4d", 0.25, 0.25, 0.75], ["O", "8h", 0, 0.0441, 0.7491], ["O", "8i", 0.2435, 0.25, 0.5324]]}}, "notes_on_the_results": {"notes": ["Through its 6 O, Na1 shares edges with 6 Na, 2 Ca and 4 Ru, and corners with 6 Ca. Through its 6 O, Na2 shares edges with 6 Na, 4 Ca and 2 Ru, and corners with 6 Ru. Through its 6 O, Ca shares edges with 6 Na, 2 Ca and 4 Ru, and corners with 6 Na. Through its 6 O, Ru shares edges with 6 Na, 4 Ca and 2 Ru, and corners with 6 Na.", "Without a U, the gap in r²SCAN of a compound with moments on an open d shell can be several times too narrow."]}, "run_times": {"relaxation_and_ground_state": ["The learned potential PET-MAD, first guess at the structure, which DFT may not use (16 atoms): 12 s on 4 vCPUs (Intel Xeon).", "r²SCAN single point, 5 runs (16 atoms): from 6 s (4×4×4 k-mesh, light settings) to 20 s (4×4×4 k-mesh, spin-polarised, light settings) on 4 vCPUs, summing to 60 s.", "r²SCAN single point, 11 runs (spin-polarised): from 8 s (16 atoms, 6×6×6 k-mesh) to 22 s (32 atoms, 96 k-points) on 16 vCPUs (Intel Xeon), summing to 2.6 min.", "r²SCAN relaxation, 2 runs (spin-polarised): 24 s (16 atoms, 5×5×5 k-mesh, 6 steps) and 32 s (32 atoms, 72 k-points, 5 steps) on 16 vCPUs (Intel Xeon).", "r²SCAN single point with band energies, 3 runs (32 atoms, 96 k-points, spin-polarised): from 27 s (bands at 28 k-points) to 64 s (bands at 91 k-points) on 16 vCPUs (Intel Xeon), summing to 2.1 min.", "Together these used 96 vCPU-minutes."]}}